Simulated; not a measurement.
{"formula": "Fr2NpS3", "space_group": "C2/c", "property": "band gap", "method": {"name": "HSE06, without phonons or spin–orbit coupling", "program": "dft", "known_error": "We have no test on such magnets, and in our tests on four magnetic dioxides of actinides HSE06 missed the measured gap by 0.3 eV on average."}, "notes": ["The least direct gap is taken within one spin.", "HSE06's band edges were sought on its k-mesh, at points where the ground state's bands lie at or near their edges, and where its own levels pointed to a narrower gap. So a place that symmetry doesn't fix is usually taken from those bands, and is only rough.", "Spin–orbit coupling, which is left out, splits a partly filled f shell, and may change this gap markedly.", "Coordinates of k are in the reciprocal axes of the conventional cell.", "The remaining notes are on the crystal's structure and ground state.", "Nearly all the compounds of Fr from which the hull is built are copies of like elements' compounds, so a missing competing phase is likelier than usual.", "A partly filled 5f shell has several states in r²SCAN, and a calculation can end in one that is up to 0.1 eV per atom above the lowest, with another gap and another ranking of the magnetic orders. An order of the 5f electrons can distort a crystal far more here than it really does: in our tests it strained a cubic one by 3.5%.", "The ground state's moments on neptunium are the spins alone, without the orbital moments that spin–orbit coupling brings. The real moments on neptunium, and their order, may be quite different, or they may vanish.", "r²SCAN puts the filled 5f levels of neptunium too high and the empty ones too low, so the real gap may be much wider than r²SCAN's.", "r²SCAN+rVV10 can choose the wrong magnetic order, or give one to a crystal that really has none."], "caution": "The crystal's structure or ground state is in some doubt; see the notes after the results.", "values": {"band_gap_eV": 2.04, "gap_type": "indirect", "valence_top_at": "zone-boundary point k = (1, 0, 0)", "conduction_bottom_at": "near k = (0.07, 0.07, −0.33)", "least_direct_gap_eV": 2.08, "least_direct_gap_at": "near k = (0.67, 0, 0)", "band_gap_with_spin_orbit_eV": null}, "structure": {"cell": {"a": 13.064, "b": 9.413, "c": 7.292, "beta": 92.27}, "sites": [["Fr", "8f", 0.157, 0.1573, 0.2237], ["Np", "4e", 0, 0.5852, 0.25], ["S", "4e", 0, 0.8517, 0.25], ["S", "8f", 0.1337, 0.4769, 0.4968]], "relaxed_in": "r²SCAN+rVV10", "starting_structure": "a guess, made by putting other elements into another crystal's structure, with its cell estimated from like compounds, by learned potentials and a fit to DFT's volumes"}, "ground_state": {"method": "r²SCAN+rVV10", "program": "dft", "energy_above_hull_meV_per_atom": 0, "band_gap_eV": 0.64, "band_gap_with_spin_orbit_eV": 0.57, "magnetic_order": "ferromagnetic", "kind_of_order_is_decided_in_this_method": false}, "notes_on_the_results": {"notes": ["Both edges belong to the majority spin.", "HSE06 with spin–orbit coupling isn't set up here for magnets. The change that the coupling makes in r²SCAN+rVV10 would leave a gap of 1.97 eV, but what it does to this partly filled shell there needn't hold in HSE06.", "The remaining notes are on the crystal's structure and ground state.", "The crystal's relaxation began in space group Cmcm with 12 atoms in the primitive cell, and didn't keep that symmetry.", "The magnetic order is undecided, since an order that lay near or below parallel spins in rougher runs has no final run on this structure.", "The gap depends on the magnetic order: on the k-points of the final runs in r²SCAN+rVV10, an order with opposed spins at +9.5 meV per Np has a gap about 0.4 eV wider than the given order's."]}, "run_times": {"this_property": ["HSE06 single point with band energies, 2 runs (12 atoms, 18 k-points, bands at 8 k-points, spin-polarised): 15 to 18 min each on 32 vCPUs (Intel Xeon).", "PBEsol+U single point, 2 runs (12 atoms, 8 k-points, spin-polarised): 13 to 28 s each on 4 vCPUs (AMD EPYC).", "PBEsol+U search for the lowest filling of the orbitals (12 atoms, 8 k-points, spin-polarised, light settings): 52 s on 4 vCPUs (AMD EPYC).", "Together these used 18 vCPU-hours."]}}